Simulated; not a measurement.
{"property": "cleavage", "host": "Ir", "host_structure": "fcc", "plane": "(1 0 0)", "series": ["The cleavage of fcc Ir", "The cleavage of fcc crystals on (1 0 0)"], "definition": "The work of separation is the energy to part the crystal at a cut, per unit area, and so is the sum of the two new faces' energies. The rigid one moves the two sides apart with no atom relaxed, and the traction is its slope with the opening. The cut is the one with the lowest relaxed work that was found in the plane's own cell, and the lowest work also counts any wider cell that was searched. Griffith's toughness is the stress intensity at which a sharp mode-I crack on this plane releases the lowest work, by anisotropic elasticity in plane strain. It is given as a range over the directions of the crack's front. It leaves out lattice trapping and plastic flow, so a ductile metal's real toughness is far higher. The z axis is the plane's normal, so a slab's upper face is (1 0 0).", "method": "r²SCAN in VASP 6.6.1 (a patched build), on 8 atoms that are 15.4 Å thick, in a cell of 2.72 × 2.72 Å, with about 12.5 Å of vacuum once they're apart. The learned potential PET-MAD ranked 1 cut of the plane's own cell, and searched the lowest for other forms, in 32 relaxations from shakes and bursts of heat. It searched 2 doubled cells and the 2×2 one likewise, for reconstructions and stepped cuts, in 271 more. r²SCAN then relaxed the starts that are listed, and every value and structure here is DFT's. No atom was added or removed, and a reconstruction of a longer period would be missed. Proposed forms in which a layer peels off, or a whole dense plane of a clean face slides onto other sites, were left out, since in a metastable crystal they begin another phase. The slab's middle, with 2 of its atoms, was held as in the crystal. The rest was relaxed on 162 k-points, and the energy is on 441 k-points, with Methfessel–Paxton smearing of 0.16 eV and, where its faces differ, a dipole correction. A relaxation had that only if the slab has a gap and its two vacuum levels differ by over 1 eV. The closed cell has the same points in the plane, and its cut was opened by lengthening its third vector, with fewer points along that as it opens, which can move the curve's tail by up to 3% of the work. All values are from plane waves to 600 eV and the PAW dataset Ir_sv_GW. Stresses were corrected for the basis's Pulay stress. Moments, parallel on each face, were tried on any d elements among the atoms that lose bonds. A magnetic state is given if it's over 4 meV lower, so where moments are just setting in, a traction can be too high by a few per cent of the peak. PBEsol, RPBE and r²SCAN+rVV10 repeated the key energies, and the traction at r²SCAN's peak, as single points on its structures, strained to their own lattices, but for r²SCAN+rVV10, which is on r²SCAN's. The other functionals had the starting moments of r²SCAN's magnetic states, and tried no others. Bader's charges are from critic2. Neighbours are listed out to 3.32 Å, or to 1.22 times the nearest one's distance if that is more, and gaps are those on the k-mesh. There is no spin–orbit coupling, zero-point motion or temperature.", "known_errors": "The main method missed its check against published measurements, most of them taken from abstracts or at second hand: Griffith's toughness was off by 64% (1.3 MPa√m) at the median of 12 measured planes of metallic crystals, and too low in 9, as plastic flow adds to the real one, and the order was right in 60% of the pairs whose measurements differ by over 30%. The plane of lowest toughness was one that is seen to cleave most readily in 36 of 47 crystals. In a sample of planes, a finer k-mesh or a thicker slab moved the work by under 1%, but by 3% where a face reconstructs deeply. Single points in a second code, our DFT code, on the same structures gave most works within 2%, and all within about 4%. With dispersion a slab still attracts its images: twice the vacuum raised such functionals' works by up to 0.013 J/m², which is 3% of a layered crystal's. A harder search of the wider cells was then added wherever a wider form competes, except in metallic elements, but such a plane may have a still lower one. The traction is that of the cut of the lowest rigid work, and on the learned potential another cut's peak is over 10% lower in 4% of planes.", "rigid_work_of_separation_J_per_m2": {"r2SCAN": 6.64, "PBEsol": 6.91, "RPBE": 5.55, "r2SCAN+rVV10": 7.52}, "relaxed_work_of_separation_J_per_m2": {"r2SCAN": 6.35, "PBEsol": 6.65, "RPBE": 5.31, "r2SCAN+rVV10": 7.21}, "agreement_on_the_lowest_work": "The methods span 1.9 J/m², or 30% of their mean size.", "peak_traction_GPa": {"r2SCAN": 48.5, "PBEsol": 50.1, "RPBE": 42.3, "r2SCAN+rVV10": 51.0}, "agreement_on_the_traction": "The methods span 8.7 GPa, or 18% of their mean size.", "opening_at_the_peak_r2SCAN_ang": 0.52, "Griffith_toughness_r2SCAN_MPa_sqrt_m": [1.96, 1.98], "stiffness_along_the_normal_r2SCAN_GPa": 634, "cut": {"bonds_broken_in_the_cell": "4 Ir–Ir of 2.72 Å", "outermost_atoms": "1 Ir on both faces", "gap_between_its_atomic_planes_ang": 1.92, "bonds_broken_per_nm2": 54.2, "rigid_work_per_broken_bond_r2SCAN_eV": 0.77}, "perfect_crystal_r2SCAN": {"space_group": "Fm-3m (225)", "conventional_cell_to_which_the_indices_refer": {"a_ang": 3.843}, "atoms": [{"element": "Ir", "neighbours_ang": "12 Ir at 2.718", "bader_charge_e": 0.0}]}, "rigid_opening_r2SCAN": {"columns": ["opening_ang", "energy_J_per_m2", "traction_GPa"], "rows": ["0 | 0.0 | -0.01", "0.15 | 0.221 | 27.9", "0.3 | 0.76 | 42.2", "0.45 | 1.445 | 47.9", "0.52 | 1.784 | 48.5", "0.6 | 2.172 | 47.9", "0.8 | 3.089 | 42.8", "1.05 | 4.052 | 34.2", "1.4 | 5.05 | 22.9", "1.9 | 5.891 | 11.6", "2.6 | 6.393 | 3.96", "3.6 | 6.591 | 0.78", "apart | 6.638 | –"]}, "starts_on_the_coarser_mesh_r2SCAN": [{"start": "the rigid cut", "work_J_per_m2": 6.35, "ended": "as the one given"}, {"start": "a shake of the best", "work_J_per_m2": 6.35}], "relaxed_slab_r2SCAN": {"work_function_eV": 5.65, "outermost_atoms_of_either_face": [{"element": "Ir", "depth_ang": 0.0, "moved_outwards_ang": -0.08, "moved_sideways_ang": 0.0, "neighbours_ang": "4 Ir at 2.642, 4 Ir at 2.718", "bader_charge_e": -0.06}, {"element": "Ir", "depth_ang": 1.81, "moved_outwards_ang": 0.03, "moved_sideways_ang": 0.0, "neighbours_ang": "4 Ir at 2.642, 4 Ir at 2.718, 4 Ir at 2.733", "bader_charge_e": 0.08}], "structure": {"cell_ang": [[2.718, 0.0, 0.0], [0.0, 2.718, 0.0], [0.0, 0.0, 26.0]], "atoms_ang": ["Ir 1.359 1.359 6.333", "Ir 2.718 2.718 8.147", "Ir 4.077 4.077 10.089", "Ir 5.435 5.435 12.015", "Ir 6.794 6.794 13.937", "Ir 8.153 8.153 15.863", "Ir 9.512 9.512 17.805", "Ir 10.871 10.871 19.619"]}}, "run_times": ["r²SCAN relaxation of the crystal, in VASP (1 atoms): 229 s on 16 vCPUs (AMD EPYC).", "a search of cuts and their faces on the learned potential PET-MAD (8 atoms): 93 s on 16 vCPUs (AMD EPYC).", "r²SCAN relaxation of a slab, in VASP (8 atoms): 675 s on 16 vCPUs (AMD EPYC).", "r²SCAN trial of moments, in VASP (8 atoms): 879 s on 16 vCPUs (AMD EPYC).", "r²SCAN relaxation of a slab, from a shake, in VASP (8 atoms): 755 s on 16 vCPUs (AMD EPYC).", "r²SCAN single point of the closed cell, in VASP (8 atoms): 311 s on 16 vCPUs (Intel Xeon).", "r²SCAN single point of a slab, in VASP, 2 runs (8 atoms): 432 to 1,062 s each on 16 vCPUs (AMD EPYC).", "r²SCAN single point of a partly opened cut, in VASP, 11 runs (8 atoms): 228 to 607 s each on 16 vCPUs (AMD EPYC, Intel Xeon).", "PBEsol relaxation of the crystal, in VASP (1 atoms): 30 s on 16 vCPUs (AMD EPYC).", "PBEsol single point of the closed cell, in VASP (8 atoms): 208 s on 16 vCPUs (AMD EPYC).", "PBEsol single point of a slab, in VASP, 2 runs (8 atoms): 138 to 159 s each on 16 vCPUs (AMD EPYC, Intel Xeon).", "PBEsol single point of a partly opened cut, in VASP (8 atoms): 88 s on 16 vCPUs (Intel Xeon).", "RPBE relaxation of the crystal, in VASP (1 atoms): 33 s on 16 vCPUs (AMD EPYC).", "RPBE single point of the closed cell, in VASP (8 atoms): 234 s on 16 vCPUs (AMD EPYC).", "RPBE single point of a slab, in VASP, 2 runs (8 atoms): 143 to 155 s each on 16 vCPUs (AMD EPYC).", "RPBE single point of a partly opened cut, in VASP (8 atoms): 290 s on 16 vCPUs (AMD EPYC).", "r²SCAN+rVV10 single point of the closed cell, in VASP (8 atoms): 370 s on 16 vCPUs (AMD EPYC).", "r²SCAN+rVV10 single point of a slab, in VASP, 2 runs (8 atoms): 469 to 560 s each on 16 vCPUs (AMD EPYC, Intel Xeon).", "r²SCAN+rVV10 single point of a partly opened cut, in VASP (8 atoms): 362 s on 16 vCPUs (AMD EPYC).", "a search of faces in a wider cell on the learned potential PET-MAD, 3 runs (16 to 32 atoms): 95 to 499 s each on 16 vCPUs (AMD EPYC, Intel Xeon).", "r²SCAN phonons and stiffness of the unstrained crystal, in VASP (32 atoms): 2,692 s on 32 vCPUs (AMD EPYC)."]}